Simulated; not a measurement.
{"series": "A molecule breaks one of a surface atom's bonds (the etchant: H₂O; the surface: amorphous SiO₂ with 4.1 OH per nm²; the site: 1; the bond: to *O (a back bond); the atom's end groups: (OH)₃; the atom's bonds to the solid: 1; the earlier steps: 2 × H₂O)", "what_changes": "the proton's relay", "about": "These values are gathered from the members' own records, and the series may have further members that aren't given here. A pair of members is compared in the methods that have both. The methods disagree on it if two put it in opposite orders, each by more than any stated margin, and it's otherwise too close to tell if one is within that margin. Signs are counted likewise. A percentage is null where the mean size is within the margin. Agreement between methods doesn't show that they're right.", "quantities": [{"quantity": "the barrier from the lowest earlier minimum on the surface to the saddle, in eV"}, {"quantity": "the largest rise on the whole way from the reactants to the products, any desorption included, in eV", "methods_and_checks": ["Plane-wave PAW DFT on slabs in VASP 6.6.1, with no zero-point terms. A learned potential proposed the structures, r²SCAN+rVV10 converged them, and any other method is a single point on those. Where 17 saddles from the same search were set against experiments, mostly for small molecules on silicon and metals, r²SCAN+rVV10's energy from the gas was off by 0.38 eV on average (70% of their mean size), and too low in 16. Against seven measured activation energies of eliminations from silanes, halodisilanes and germanes in the gas, r²SCAN+rVV10 with zero-point terms was off by 0.18 eV on average (8%), and missed our mark on the changes between like reactions (0.28 eV off, or about 100% of their mean size). On those molecules ωB97M-V (7%) and CCSD(T) (5%) met our marks. The highest step of one atom's removal didn't predict the measured activation energies of eight whole etches of Si and SiO₂, and missed our mark. Three of those, all by halogens or their atoms, had a stage for which no path to a stable product was found, and the other five were off by 0.8 eV on average (about 80%). These checks, and any counts of repeated searches, are from calculations in our DFT code, another code. The quickest 26 of 28 steps that were searched afresh in both codes had the same sort of outcome, though in one a search found only a part of the path. Their r²SCAN+rVV10 barriers and other energies differed by a mean 0.018 eV (under 2%), and by at most 0.05 eV but for two reaction energies (0.13 and 0.28 eV), whose searches probably found different products. The other 2 weren't compared. RPBE has no dispersion term, so can put a state that dispersion binds, as it does a large adsorbed molecule, far too high. The methods' agreement is therefore also counted without it. A value “on a cluster” is a hybrid's on the slab, corrected to the named method on a cluster that is cut from it, and so isn't independent of that hybrid's."], "members": [{"member": "H₂O", "note": "Its own record lists a doubt. It counts from a form of the surface 0.12 eV below the prepared one. It includes the relay's own desorption.", "r²SCAN+rVV10": 2.16, "CCSD(T) on a cluster": 2.05, "HSE06-D3(BJ)": 2.08, "rev-vdW-DF2": 1.97, "RPBE": 1.92, "ωB97M-V on a cluster": 2.06}, {"member": "NH₃", "note": "Its own record lists a doubt. It includes the relay's own desorption.", "r²SCAN+rVV10": 2.43, "HSE06-D3(BJ)": 2.39, "rev-vdW-DF2": 2.27, "RPBE": 1.35}, {"member": "a group of the surface", "note": "Its own record lists a doubt. It counts from a form of the surface 0.12 eV below the prepared one.", "r²SCAN+rVV10": 1.63, "HSE06-D3(BJ)": 1.6, "rev-vdW-DF2": 1.48, "RPBE": 1.59}, {"member": "none", "note": "Its own record lists a doubt. It counts from a form of the surface 0.12 eV below the prepared one. In r²SCAN+rVV10 its surface after the step lies 0.23 eV above the lowest product found, so a better way to the gas may need up to that much less.", "r²SCAN+rVV10": 1.72, "CCSD(T) on a cluster": 1.81, "HSE06-D3(BJ)": 1.68, "rev-vdW-DF2": 1.56, "RPBE": 1.65, "ωB97M-V on a cluster": 1.72}], "agreement": {"margin": 0.03, "all methods but CCSD(T) on a cluster and RPBE and ωB97M-V on a cluster": {"on_each_member's_sign": {"agree": 4, "disagree": 0}, "on_each_pair's_order": {"agree": 6, "disagree": 0}}, "all methods": {"on_each_member's_sign": {"agree": 4, "disagree": 0}, "on_each_pair's_order": {"agree": 3, "disagree": 3}}, "HSE06-D3(BJ) against r²SCAN+rVV10": {"on_each_member's_sign": {"agree": 4, "disagree": 0}, "on_each_pair's_order": {"agree": 6, "disagree": 0}, "mean_difference": -0.0475, "mean_absolute_difference_as_percent_of_the_mean_size": 2.4, "mean_absolute_difference_in_changes_between_members_as_percent_of_their_mean_size": 5.3}, "rev-vdW-DF2 against r²SCAN+rVV10": {"on_each_member's_sign": {"agree": 4, "disagree": 0}, "on_each_pair's_order": {"agree": 6, "disagree": 0}, "mean_difference": -0.165, "mean_absolute_difference_as_percent_of_the_mean_size": 8.3, "mean_absolute_difference_in_changes_between_members_as_percent_of_their_mean_size": 4.2}, "RPBE against r²SCAN+rVV10": {"on_each_member's_sign": {"agree": 4, "disagree": 0}, "on_each_pair's_order": {"agree": 3, "disagree": 3}, "mean_difference": -0.358, "mean_absolute_difference_as_percent_of_the_mean_size": 18.0, "mean_absolute_difference_in_changes_between_members_as_percent_of_their_mean_size": 115.8}, "CCSD(T) on a cluster against r²SCAN+rVV10": {"on_each_member's_sign": {"agree": 2, "disagree": 0}, "on_each_pair's_order": {"agree": 1, "disagree": 0}, "mean_difference": -0.01, "mean_absolute_difference_as_percent_of_the_mean_size": 5.2, "mean_absolute_difference_in_changes_between_members_as_percent_of_their_mean_size": 45.5}, "ωB97M-V on a cluster against r²SCAN+rVV10": {"on_each_member's_sign": {"agree": 2, "disagree": 0}, "on_each_pair's_order": {"agree": 1, "disagree": 0}, "mean_difference": -0.05, "mean_absolute_difference_as_percent_of_the_mean_size": 2.6, "mean_absolute_difference_in_changes_between_members_as_percent_of_their_mean_size": 22.7}}}, {"quantity": "the saddle's energy from the gas, in eV"}, {"quantity": "the adsorption energy, in eV", "methods_and_checks": ["Plane-wave PAW DFT on slabs in VASP 6.6.1, with no zero-point terms. A learned potential proposed the structures, r²SCAN+rVV10 converged them, and any other method is a single point on those. Where 17 saddles from the same search were set against experiments, mostly for small molecules on silicon and metals, r²SCAN+rVV10's energy from the gas was off by 0.38 eV on average (70% of their mean size), and too low in 16. Against seven measured activation energies of eliminations from silanes, halodisilanes and germanes in the gas, r²SCAN+rVV10 with zero-point terms was off by 0.18 eV on average (8%), and missed our mark on the changes between like reactions (0.28 eV off, or about 100% of their mean size). On those molecules ωB97M-V (7%) and CCSD(T) (5%) met our marks. The highest step of one atom's removal didn't predict the measured activation energies of eight whole etches of Si and SiO₂, and missed our mark. Three of those, all by halogens or their atoms, had a stage for which no path to a stable product was found, and the other five were off by 0.8 eV on average (about 80%). These checks, and any counts of repeated searches, are from calculations in our DFT code, another code. The quickest 26 of 28 steps that were searched afresh in both codes had the same sort of outcome, though in one a search found only a part of the path. Their r²SCAN+rVV10 barriers and other energies differed by a mean 0.018 eV (under 2%), and by at most 0.05 eV but for two reaction energies (0.13 and 0.28 eV), whose searches probably found different products. The other 2 weren't compared. RPBE has no dispersion term, so can put a state that dispersion binds, as it does a large adsorbed molecule, far too high. The methods' agreement is therefore also counted without it. A value “on a cluster” is a hybrid's on the slab, corrected to the named method on a cluster that is cut from it, and so isn't independent of that hybrid's."], "members": [{"member": "H₂O", "note": "Its own record lists a doubt. It counts from a form of the surface 0.12 eV below the prepared one.", "r²SCAN+rVV10": -1.37, "CCSD(T) on a cluster": -1.21, "HSE06-D3(BJ)": -1.25, "rev-vdW-DF2": -1.29, "RPBE": -0.59, "ωB97M-V on a cluster": -1.24}, {"member": "NH₃", "note": "Its own record lists a doubt.", "r²SCAN+rVV10": -1.54, "CCSD(T) on a cluster": -1.34, "HSE06-D3(BJ)": -1.46, "rev-vdW-DF2": -1.49, "RPBE": -0.76, "ωB97M-V on a cluster": -1.37}, {"member": "a group of the surface", "note": "Its own record lists a doubt. It counts from a form of the surface 0.12 eV below the prepared one.", "r²SCAN+rVV10": -0.71, "HSE06-D3(BJ)": -0.65, "rev-vdW-DF2": -0.67, "RPBE": -0.24}, {"member": "none", "note": "Its own record lists a doubt. It counts from a form of the surface 0.12 eV below the prepared one.", "r²SCAN+rVV10": -0.7, "CCSD(T) on a cluster": -0.6, "HSE06-D3(BJ)": -0.61, "rev-vdW-DF2": -0.64, "RPBE": -0.21, "ωB97M-V on a cluster": -0.62}], "agreement": {"margin": 0.03, "all methods but CCSD(T) on a cluster and RPBE and ωB97M-V on a cluster": {"on_each_member's_sign": {"agree": 4, "disagree": 0}, "on_each_pair's_order": {"agree": 5, "disagree": 0, "too_close_to_tell": 1}}, "all methods": {"on_each_member's_sign": {"agree": 4, "disagree": 0}, "on_each_pair's_order": {"agree": 5, "disagree": 0, "too_close_to_tell": 1}}, "HSE06-D3(BJ) against r²SCAN+rVV10": {"on_each_member's_sign": {"agree": 4, "disagree": 0}, "on_each_pair's_order": {"agree": 5, "disagree": 0, "too_close_to_tell": 1}, "mean_difference": 0.0875, "mean_absolute_difference_as_percent_of_the_mean_size": 8.1, "mean_absolute_difference_in_changes_between_members_as_percent_of_their_mean_size": 6.0}, "rev-vdW-DF2 against r²SCAN+rVV10": {"on_each_member's_sign": {"agree": 4, "disagree": 0}, "on_each_pair's_order": {"agree": 5, "disagree": 0, "too_close_to_tell": 1}, "mean_difference": 0.0575, "mean_absolute_difference_as_percent_of_the_mean_size": 5.3, "mean_absolute_difference_in_changes_between_members_as_percent_of_their_mean_size": 4.1}, "RPBE against r²SCAN+rVV10": {"on_each_member's_sign": {"agree": 4, "disagree": 0}, "on_each_pair's_order": {"agree": 5, "disagree": 0, "too_close_to_tell": 1}, "mean_difference": 0.63, "mean_absolute_difference_as_percent_of_the_mean_size": 58.3, "mean_absolute_difference_in_changes_between_members_as_percent_of_their_mean_size": 38.4}, "CCSD(T) on a cluster against r²SCAN+rVV10": {"on_each_member's_sign": {"agree": 3, "disagree": 0}, "on_each_pair's_order": {"agree": 3, "disagree": 0}, "mean_difference": 0.153, "mean_absolute_difference_as_percent_of_the_mean_size": 12.7, "mean_absolute_difference_in_changes_between_members_as_percent_of_their_mean_size": 11.9}, "ωB97M-V on a cluster against r²SCAN+rVV10": {"on_each_member's_sign": {"agree": 3, "disagree": 0}, "on_each_pair's_order": {"agree": 3, "disagree": 0}, "mean_difference": 0.127, "mean_absolute_difference_as_percent_of_the_mean_size": 10.5, "mean_absolute_difference_in_changes_between_members_as_percent_of_their_mean_size": 10.7}}}, {"quantity": "the reaction energy, in eV", "methods_and_checks": ["Plane-wave PAW DFT on slabs in VASP 6.6.1, with no zero-point terms. A learned potential proposed the structures, r²SCAN+rVV10 converged them, and any other method is a single point on those. Where 17 saddles from the same search were set against experiments, mostly for small molecules on silicon and metals, r²SCAN+rVV10's energy from the gas was off by 0.38 eV on average (70% of their mean size), and too low in 16. Against seven measured activation energies of eliminations from silanes, halodisilanes and germanes in the gas, r²SCAN+rVV10 with zero-point terms was off by 0.18 eV on average (8%), and missed our mark on the changes between like reactions (0.28 eV off, or about 100% of their mean size). On those molecules ωB97M-V (7%) and CCSD(T) (5%) met our marks. The highest step of one atom's removal didn't predict the measured activation energies of eight whole etches of Si and SiO₂, and missed our mark. Three of those, all by halogens or their atoms, had a stage for which no path to a stable product was found, and the other five were off by 0.8 eV on average (about 80%). These checks, and any counts of repeated searches, are from calculations in our DFT code, another code. The quickest 26 of 28 steps that were searched afresh in both codes had the same sort of outcome, though in one a search found only a part of the path. Their r²SCAN+rVV10 barriers and other energies differed by a mean 0.018 eV (under 2%), and by at most 0.05 eV but for two reaction energies (0.13 and 0.28 eV), whose searches probably found different products. The other 2 weren't compared. RPBE has no dispersion term, so can put a state that dispersion binds, as it does a large adsorbed molecule, far too high. The methods' agreement is therefore also counted without it. A value “on a cluster” is a hybrid's on the slab, corrected to the named method on a cluster that is cut from it, and so isn't independent of that hybrid's. A relay comes back unchanged, so it can't change this energy. Any differences here only show which forms of the surface and the product each case's search found."], "members": [{"member": "H₂O", "note": "Its own record lists a doubt. It counts from a form of the surface 0.12 eV below the prepared one.", "r²SCAN+rVV10": 0.79, "CCSD(T) on a cluster": 0.85, "HSE06-D3(BJ)": 0.82, "rev-vdW-DF2": 0.68, "RPBE": -0.29, "ωB97M-V on a cluster": 0.82}, {"member": "NH₃", "note": "Its own record lists a doubt. It's to the lowest product found. The path's own is +0.89 eV in r²SCAN+rVV10.", "r²SCAN+rVV10": 0.76, "HSE06-D3(BJ)": 0.8, "rev-vdW-DF2": 0.65, "RPBE": -0.31}, {"member": "a group of the surface", "note": "Its own record lists a doubt. It counts from a form of the surface 0.12 eV below the prepared one. It's to the lowest product found. The path's own is +0.92 eV in r²SCAN+rVV10.", "r²SCAN+rVV10": 0.79, "HSE06-D3(BJ)": 0.82, "rev-vdW-DF2": 0.68, "RPBE": -0.28}, {"member": "none", "note": "Its own record lists a doubt. It counts from a form of the surface 0.12 eV below the prepared one. It's to the lowest product found. The path's own is +1.03 eV in r²SCAN+rVV10.", "r²SCAN+rVV10": 0.8, "HSE06-D3(BJ)": 0.83, "rev-vdW-DF2": 0.68, "RPBE": -0.28}], "agreement": {"margin": 0.03, "all methods but CCSD(T) on a cluster and RPBE and ωB97M-V on a cluster": {"on_each_member's_sign": {"agree": 4, "disagree": 0}, "on_each_pair's_order": {"agree": 0, "disagree": 0, "too_close_to_tell": 6}}, "all methods": {"on_each_member's_sign": {"agree": 0, "disagree": 4}, "on_each_pair's_order": {"agree": 0, "disagree": 0, "too_close_to_tell": 6}}, "HSE06-D3(BJ) against r²SCAN+rVV10": {"on_each_member's_sign": {"agree": 4, "disagree": 0}, "on_each_pair's_order": {"agree": 0, "disagree": 0, "too_close_to_tell": 6}, "mean_difference": 0.0325, "mean_absolute_difference_as_percent_of_the_mean_size": 4.1, "mean_absolute_difference_in_changes_between_members_as_percent_of_their_mean_size": null}, "rev-vdW-DF2 against r²SCAN+rVV10": {"on_each_member's_sign": {"agree": 4, "disagree": 0}, "on_each_pair's_order": {"agree": 0, "disagree": 0, "too_close_to_tell": 6}, "mean_difference": -0.112, "mean_absolute_difference_as_percent_of_the_mean_size": 14.3, "mean_absolute_difference_in_changes_between_members_as_percent_of_their_mean_size": null}, "RPBE against r²SCAN+rVV10": {"on_each_member's_sign": {"agree": 0, "disagree": 4}, "on_each_pair's_order": {"agree": 0, "disagree": 0, "too_close_to_tell": 6}, "mean_difference": -1.08, "mean_absolute_difference_as_percent_of_the_mean_size": 136.9, "mean_absolute_difference_in_changes_between_members_as_percent_of_their_mean_size": null}}}]}